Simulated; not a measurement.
{"formula": "RaCdOSe", "space_group": "P6_3mc", "property": "electric field gradients and quadrupole couplings", "method": {"name": "r²SCAN+rVV10", "program": "dft", "known_error": "In our tests on 74 crystals, 83 quadrupole couplings of various elements lay typically 10% from the measured ones, and within 25% four times in five, though small ones can be far off."}, "notes": ["The gradients are for atoms at rest. Vzz is the tensor's principal value of largest size. A coupling is the size of eQVzz/h, for the isotope's tabulated quadrupole moment Q (Stone, IAEA, INDC(NDS)-0833, 2021).", "We haven't compared a gradient at Ra with measurement, so the known error doesn't cover it.", "The values leave out spin–orbit coupling.", "The remaining notes are on the crystal's structure and ground state.", "Nearly all the compounds of Ra from which the hull is built are copies of like elements' compounds, so a missing competing phase is likelier than usual.", "The gap of an oxide of Zn, Cd, In or tetravalent Sn in r²SCAN+rVV10 is often half the real one.", "With spin–orbit coupling a gap in r²SCAN+rVV10 is usually too narrow, so it needn't be nearer the real one than the gap without."], "values": {"sites": {"Ra": {"Vzz_1e21_V_per_m2": 28.8, "asymmetry": 0.0}, "Cd": {"Vzz_1e21_V_per_m2": -10.4, "asymmetry": 0.0}, "O": {"Vzz_1e21_V_per_m2": 6.99, "asymmetry": 0.0, "Vzz_axis": "along c (towards a neighbouring Cd)", "isotope": "17O", "quadrupole_coupling_size_MHz": 4.33, "highest_NQR_line_MHz": 1.3}, "Se": {"Vzz_1e21_V_per_m2": -11.9, "asymmetry": 0.0}}}, "structure": {"cell": {"a": 4.368, "c": 12.751}, "sites": [["Ra", "2b", "1/3", "2/3", 0], ["Cd", "2a", 0, 0, 0.2251], ["O", "2a", 0, 0, 0.0593], ["Se", "2b", "1/3", "2/3", 0.2997]], "relaxed_in": "r²SCAN+rVV10", "starting_structure": "a guess, made by putting other elements into another crystal's structure, with its cell estimated from like compounds, by learned potentials and a fit to DFT's volumes"}, "ground_state": {"method": "r²SCAN+rVV10", "program": "dft", "energy_above_hull_meV_per_atom": 0, "magnetic_order": "none"}, "notes_on_the_results": {"notes": ["By Löwdin's projections, O's p orbital along the axis of Vzz holds 1.63 electrons, and the two across it 1.73 each on average. These counts move charge from anions to cations, so they compare only between sites with like neighbours, and to about 0.03 electron. In our tests an imbalance of under 0.2 electron followed the gradient poorly."]}, "run_times": {"this_property": ["r²SCAN+rVV10 single point with electric field gradients (8 atoms, 243 k-points): 33 s on 4 vCPUs (Intel Xeon).", "r²SCAN+rVV10 single point (8 atoms, 243 k-points): 24 s on 4 vCPUs (Intel Xeon).", "Together these used 3.8 vCPU-minutes."]}}